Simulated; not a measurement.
{"material": "amorphous Ti₅₀Hf₂₅La₂₅ oxide", "nominal_atomic_percent": {"Hf": 8.7, "La": 8.7, "O": 65.22, "Ti": 17.39}, "how_its_cells_were_made": "The learned potential PET-MAD-S 1.6 cooled 6 melts of about 100 atoms (starting temperature 3700 to 4400 K) at 82 to 96 K/ps, with its pressure corrected to DFT's, to 45% of their starting temperature, and then to 300 K in a few ps. VASP, in r²SCAN+rVV10 without spin, then relaxed each glass's atoms and volume at 0 K. Springs kept the hot anions from pairing. So fast a quench leaves more disorder than a real glass has, and the composition may really crystallise or unmix.", "cell": "Number 3 of 5. One cell's values scatter about the glass's.", "atoms_in_the_cell": {"Hf": 9, "La": 8, "O": 64, "Ti": 17}, "structure": {"method": "A learned potential's quench, last relaxed in r²SCAN+rVV10 by our DFT code.", "cubic_cell_side_angstrom": 10.918, "positions_angstrom": {"Hf": [[3.25, 9.95, 3.78], [0.2, 8.89, 4.46], [10.7, 10.08, 9.2], [2.04, 6.39, 5.91], [2.23, 0.63, 6.49], [2.41, 3.73, 7.5], [1.59, 4.01, 0.25], [1.5, 6.77, 2.28], [8.74, 0.22, 3.45]], "La": [[9.6, 5.33, 6.03], [2.87, 3.44, 3.89], [3.55, 0.11, 0.36], [5.11, 8.57, 6.91], [7.25, 10.2, 10.77], [5.99, 1.69, 5.01], [7.29, 6.07, 10.17], [6.49, 8.38, 3.25]], "O": [[4.25, 9.42, 2.0], [7.96, 1.71, 8.67], [3.81, 4.78, 8.55], [10.66, 2.8, 0.35], [7.47, 1.89, 3.19], [9.22, 3.32, 7.1], [6.12, 4.05, 0.95], [10.19, 4.56, 3.81], [8.39, 1.17, 5.77], [7.95, 6.1, 4.02], [5.5, 6.38, 5.64], [5.65, 6.11, 2.83], [2.52, 2.17, 10.84], [10.64, 10.16, 2.59], [3.4, 6.82, 1.75], [9.57, 9.75, 10.84], [1.68, 10.05, 5.26], [6.24, 8.24, 0.79], [3.68, 8.43, 10.12], [2.94, 7.24, 7.53], [5.68, 2.38, 7.31], [9.17, 10.34, 7.73], [2.17, 2.56, 5.87], [3.02, 1.86, 8.21], [7.69, 8.39, 6.39], [3.75, 0.79, 4.77], [10.5, 8.26, 8.56], [1.54, 10.82, 8.5], [10.03, 1.66, 2.77], [0.64, 8.07, 0.86], [7.98, 1.63, 0.47], [4.61, 8.84, 4.67], [8.77, 4.38, 1.71], [7.62, 8.35, 9.3], [3.24, 4.21, 1.53], [1.22, 2.75, 2.28], [5.39, 6.72, 8.29], [8.54, 4.01, 9.62], [0.22, 1.13, 6.57], [3.85, 10.53, 7.29], [0.43, 5.15, 1.54], [5.4, 1.2, 1.47], [5.31, 0.29, 9.72], [8.74, 7.14, 1.25], [9.46, 9.9, 4.93], [0.97, 5.01, 6.76], [0.27, 7.38, 5.74], [1.91, 8.42, 3.42], [1.16, 3.45, 9.12], [8.07, 9.83, 2.13], [10.41, 7.42, 3.11], [0.94, 0.21, 0.03], [3.57, 4.81, 6.12], [6.36, 10.71, 7.13], [4.88, 6.15, 10.8], [2.25, 0.35, 2.41], [6.87, 4.28, 6.08], [2.15, 5.79, 10.25], [5.28, 3.72, 3.83], [10.36, 1.34, 9.12], [2.03, 5.72, 3.99], [6.98, 10.42, 4.49], [6.32, 4.48, 8.66], [8.6, 6.26, 7.95]], "Ti": [[7.92, 10.22, 6.2], [8.76, 8.04, 7.98], [9.13, 2.46, 10.18], [7.43, 3.3, 7.89], [5.25, 5.22, 7.27], [1.42, 1.6, 9.45], [5.0, 0.81, 8.05], [4.76, 5.17, 1.47], [6.69, 2.38, 1.59], [9.15, 5.92, 2.61], [3.44, 6.54, 9.26], [10.0, 8.66, 1.38], [0.66, 0.88, 1.78], [4.45, 7.94, 0.73], [6.23, 5.22, 4.47], [9.56, 1.46, 7.21], [10.34, 3.48, 2.36]]}}, "density": {"method": "The volume that VASP's r²SCAN+rVV10 gave after the learned potential's quench.", "known_error": "It was 4% from the measured density (root mean square) in 45 oxide glasses and dense films.", "g_per_cm3": 5.81}, "thermal_conductivity": {"method": "Calculated by the harmonic theory of Allen and Feldman, in r²SCAN+rVV10 without spin, by our plane-wave PAW DFT code. That relaxed the cell's atoms again at its volume, to 0.003 eV/Å, and found its force constants by perturbation theory, at 500 eV and Γ. They were interpolated to 4×4×4 wavevectors, with the long-ranged forces of the Born charges. A mode's diffusivity sums its couplings to the others by the heat flux, and we gave that sum's delta function a Gaussian's standard deviation of 1.1 meV, which is four spacings of the lower half of the modes. The modes have Bose–Einstein statistics, and the structure is frozen at every temperature. Anharmonicity, the long free paths of sound waves, any electrons' heat and a film's interfaces are left out.", "known_error": "It usually reads low, and it failed its check on films. For about 55 bulk oxide glasses at room temperature, it gave a median 0.8 of the measured value, and 0.65 to 1.1 for eight in ten. About a quarter of those were measured as diffusivities, which we multiplied by our own heat capacities. For 19 oxide and nitride films the median was 0.8 too, but that range was 0.5 to 1.6, and it predicted the changes between one laboratory's films no better than assuming none. In–Zn and In–Ga–Zn oxides read 0.45 to 0.75, and no oxide of Hf or Zr could be checked. Other temperatures are nearly unchecked, and the cold values can be much lower still, as Si₃N₄'s was at 100 K.", "at_300_k_w_per_m_k": 0.834, "along_x_y_and_z_at_300_k_w_per_m_k": [0.811, 0.86, 0.832], "by_temperature_w_per_m_k": {"100 K": 0.413, "150 K": 0.569, "200 K": 0.686, "250 K": 0.772, "300 K": 0.834, "400 K": 0.913, "500 K": 0.958, "600 K": 0.985}}, "dielectric_response": {"method": "Perturbation theory in r²SCAN+rVV10 by our DFT code, on a shifted 2×2×2 mesh, with the ions' part from the harmonic modes at Γ. One soft mode can dominate that part in a cell.", "known_error": "These weren't themselves checked against measurements. In 356 oxide cells both constants were a median 2% above those of a method in VASP, whose static constant erred by about 25% against measured oxides. That one was 1.6 to 1.8 times too high for five of nine films with much La or Zr, and only 0.4 to 0.6 of the four highest measured constants, those of Nb₂O₅, SrTa₂O₆, LaLuO₃ and a bismuth borate.", "electronic_dielectric_constant": 4.54, "static_dielectric_constant": 23.6, "mean_born_charges_e": {"Hf": 5.11, "La": 4.42, "O": -2.49, "Ti": 4.6}}, "notes_on_the_results": {"remarks": ["One melt gave no quench. The run was lost."]}, "run_times": ["r²SCAN+rVV10 relaxation, perturbation theory with a field and Allen–Feldman sums in our DFT code (98 atoms): 653 s on 16 vCPUs (AMD EPYC)."]}